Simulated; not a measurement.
{"formula": "TaPd2Pt8", "space_group": "C2/m", "property": "optical response and colour of a metal", "method": {"name": "r²SCAN", "program": "dft", "known_error": "In our tests on 21 metals, its reflectance near 633 nm missed the measured one by 4 percentage points in the median, but by 19 to 28 in copper, TiN and AuAl₂, and in an earlier test by 38 in VN."}, "notes": ["The spectrum is that of independent particles, without local fields or spin–orbit coupling. The free electrons' damping isn't calculated, but taken as 0.1 eV. The transitions between bands are smeared by 0.1 eV, and their lifetimes, which would smooth peaks and dips, are left out.", "A reflectance is a flat surface's at normal incidence, and the colour is that of its mirror reflection in daylight. They and ε are means over polarisations. The film is free-standing and has that mean ε, and the sunlight is AM1.5G. The sphere is far smaller than the wavelength, and a value for a range is a mean over photon energy.", "The lowest plasmon is taken as the first energy at which ε₁ rises through zero with an ε₂ under 2, or under 5 if that zero is sharp."], "values": {"unscreened_plasma_energy_of_free_electrons_eV": 3.28, "least_unscreened_plasma_energy_over_polarisations_eV": 3.06, "polarisation_of_plasmon_and_onset": "in the direction in which the crystal conducts best", "lowest_plasmon_eV": null, "interband_onset_eV": null, "reflectance_percent": {"450 nm": 61, "550 nm": 67, "633 nm": 71, "650 nm": 72}, "permittivity_at_633_nm": {"ε1": -17, "ε2": 27}, "interband_ε2": {"0.5 eV": 161, "0.75 eV": 101, "1 eV": 75, "1.25 eV": 63, "1.5 eV": 46, "2 eV": 26, "3 eV": 16, "5 eV": 6.3}, "plasmonic_quality_−ε1/ε2_at_633_nm": 0.61, "colour_CIELAB": {"L*": 86, "a*": 1, "b*": 5, "C*": 5}, "sunlight_absorbed_by_an_opaque_piece_percent": 29, "daylight_through_a_10_nm_film_percent": 17, "width_of_hyperbolic_range_eV": 0.0, "absorption_of_a_small_sphere_in_water_um2_per_um3": {"400 to 700 nm": 12, "700 to 1350 nm": 2.5}, "mean_interband_ε2_from_800_to_2500_nm": 83}, "structure": {"cell": {"a": 14.236, "b": 3.925, "c": 6.274, "beta": 105.41}, "sites": [["Ta", "2a", 0, 0, 0], ["Pd", "4i", 0.2762, 0, 0.3691], ["Pt", "4i", 0.0896, 0, 0.4396], ["Pt", "4i", 0.1805, 0, 0.9123], ["Pt", "4i", 0.3672, 0, 0.8257], ["Pt", "4i", 0.4545, 0, 0.2711]], "relaxed_in": "r²SCAN", "starting_structure": "a calculated one from the Alexandria database"}, "ground_state": {"method": "r²SCAN", "program": "dft", "energy_above_hull_meV_per_atom": 10, "magnetic_order": "none"}, "notes_on_the_results": {"notes": ["The free electrons' plasma energy is 3.28 eV (3.4 along b, 3.3 nearly perpendicular to the bc plane and 3.1 at 3° from c). The plasmon is given for light polarised in the direction in which the crystal conducts best. That polarisation's ε₁ first rises through zero at 7.63 eV, but with an ε₂ of 4.0 that is too damped to count as a plasmon. With such a loss a zero counts only if its width is under a fifth of its energy, and this one's width is more than that energy. That polarisation has no plasmon up to 24 eV.", "For light polarised in the direction in which the crystal conducts best, the ε₂ of the transitions between bands is already over 1 at 0.3 eV, the lowest energy that is looked at, so no onset is given.", "At 633 nm, depending on the polarisation, the reflectance runs from 70 to 73%, a contrast of 4 points by the unrounded values.", "The absorption of a small sphere of it in water has no strong, clear peak between 0.5 and 5 eV, but rises to 85 μm² per μm³ by 5 eV. The sphere's plasmon needs ε₁ near −3.5 and a small ε₂.", "From 7.63 eV to 8 eV, the highest that is looked at, ε₁ is negative for one polarisation and positive for another, and that is the widest of several such stretches. But to count as hyperbolic it has to be larger in size than ε₂ in both, and no such range is 0.05 eV wide. Within that stretch it comes nearest at 7.99 eV, where ε is −0.40 + 3.8i at 32° from a and 0.14 + 3.8i along b."]}, "run_times": {"this_property": ["r²SCAN single point with independent-particle optics (11 atoms, 392 k-points, 196-point k-mesh for the optics, 205 bands, k·p interpolation between the k-points): 79 s on 16 vCPUs (AMD EPYC)."]}}